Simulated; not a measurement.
{"formula": "Cs2In2As2O7", "space_group": "Imm2", "property": "Bader charges", "method": {"name": "r²SCAN, with Bader's analysis of the density", "program": "our DFT code", "known_error": "In our tests on over 100 crystals, our DFT code's and VASP's mean charges of an element differed by 0.01 e in the median, and by about 0.3 e at most, in perchlorates, where our DFT code's match a calculation with all the electrons."}, "notes": ["A Bader charge is not an oxidation state: in a salt it's usually smaller, and in an alloy it also counts how the atoms share the space.", "Our own script averages the atoms' charges, and gives any maximum of the density on a bond between two like atoms of a non-metal or metalloid to those atoms.", "The remaining notes are on the crystal's structure and ground state.", "The gap in r²SCAN is typically 20 to 30% too narrow, by our tests."], "values": {"mean_charges_e": {"Cs": 0.89, "In": 1.88, "As": 1.7, "O": -1.28}, "mean_basin_volumes_Å3": {"Cs": 39.4, "In": 16.2, "As": 23.1, "O": 18.4}}, "structure": {"cell": {"a": 5.786, "b": 10.687, "c": 9.593}, "sites": [["Cs", "2a", 0, 0, 0], ["Cs", "2b", 0, 0.5, 0.1649], ["In", "4d", 0, 0.1688, 0.3975], ["As", "4d", 0, 0.273, 0.7309], ["O", "2a", 0, 0, 0.3054], ["O", "4d", 0, 0.1486, 0.6101], ["O", "8e", 0.23, 0.2178, 0.8366]], "relaxed_in": "r²SCAN", "starting_structure": "a calculated one, made by putting other elements into a structure from the Materials Project or the Crystallography Open Database and relaxing it with the learned potential PET-OMat"}, "ground_state": {"method": "r²SCAN", "program": "our DFT code", "energy_above_hull_meV_per_atom": 70, "magnetic_order": "none"}, "notes_on_the_results": {"notes": ["The basins leave out 3% of the cell, where the density is under 0.001 electrons per bohr³."]}, "run_times": {"this_property": ["Our DFT code, r²SCAN single point with Bader charges (13 atoms, 144 k-points): 37 s on 4 vCPUs (Intel Xeon)."]}}